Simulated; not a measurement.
{"formula": "Sr2Pt2Si", "space_group": "C2/c", "property": "Bader charges", "method": {"name": "r²SCAN, with Bader's analysis of the density", "program": "our DFT code", "known_error": "In our tests on over 100 crystals, our DFT code's and VASP's mean charges of an element differed by 0.01 e in the median, and by about 0.3 e at most, in perchlorates, where our DFT code's match a calculation with all the electrons."}, "notes": ["A Bader charge is not an oxidation state: in a salt it's usually smaller, and in an alloy it also counts how the atoms share the space.", "Our own script averages the atoms' charges, and gives any maximum of the density on a bond between two like atoms of a non-metal or metalloid to those atoms.", "Electrons between the atoms, as in an electride, count as an atom's unless the density has a maximum there.", "The values leave out spin–orbit coupling."], "values": {"mean_charges_e": {"Sr": 1.35, "Pt": -1.45, "Si": 0.21}, "mean_basin_volumes_Å3": {"Sr": 19.0, "Pt": 28.4, "Si": 20.4}}, "structure": {"cell": {"a": 9.819, "b": 5.995, "c": 7.976, "beta": 100.89}, "sites": [["Sr", "8f", 0.1539, 0.1202, 0.152], ["Pt", "8f", 0.1209, 0.3708, 0.5051], ["Si", "4e", 0, 0.5825, 0.25]], "relaxed_in": "r²SCAN", "starting_structure": "a calculated one from the Alexandria database"}, "ground_state": {"method": "r²SCAN", "program": "our DFT code", "energy_above_hull_meV_per_atom": 62, "magnetic_order": "none"}, "run_times": {"this_property": ["Our DFT code, r²SCAN single point with Bader charges (10 atoms, 405 k-points): 14 s on 16 vCPUs (AMD EPYC)."]}}